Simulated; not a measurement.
{"formula": "Ca3Se2S", "space_group": "Immm", "property": "electronic permittivity and Born charges", "method": {"name": "HSE06 perturbation theory, with the ions held, on the structure from r²SCAN+rVV10", "program": "dft", "known_error": "In our tests of HSE06 on 19 crystals without moments, the electronic permittivity was typically 2% from the measured one, and at worst 35% too low."}, "notes": ["The indices and the reflectance, at normal incidence, hold well below the gap and above the vibrations, and the polarisability is by Clausius and Mossotti's relation. A single permittivity is a mean over directions, and the single index and the reflectance follow from the mean electronic permittivity. The principal indices are listed lowest first, and the birefringence is their spread.", "Tensors have x along a and y in the plane of a and b, and a Born tensor is that of the atom at its site's listed position, with a row for each direction of the field. An element's sites are numbered in the structure's order.", "The structure's stability wasn't tested in HSE06.", "The remaining notes are on the crystal's structure and ground state.", "The gap in r²SCAN+rVV10 is typically 20 to 30% too narrow, by our tests."], "caution": "Some of these results are doubtful; see the notes after them.", "values": {"electronic_permittivity": 4.82, "refractive_index": 2.2, "principal_refractive_indices": [2.195, 2.196, 2.197], "birefringence": 0.002, "reflectance_below_the_gap": 0.14, "electronic_polarisability_Å3_per_formula_unit": 19.9, "electronic_permittivity_tensor": [[4.83, 0, 0], [0, 4.82, 0], [0, 0, 4.82]], "born_charges_e": [{"site": "Ca1", "mean": 2.3, "tensor": [[2.33, 0, 0], [0, 2.22, 0], [0, 0, 2.36]]}, {"site": "Ca2", "mean": 2.31, "tensor": [[2.3, 0, 0], [0, 2.35, 0], [0, 0, 2.29]]}, {"site": "Se", "mean": -2.25, "tensor": [[-2.25, 0, 0], [0, -2.26, 0], [0, 0, -2.26]]}, {"site": "S", "mean": -2.42, "tensor": [[-2.42, 0, 0], [0, -2.41, 0], [0, 0, -2.43]]}]}, "structure": {"cell": {"a": 4.118, "b": 5.836, "c": 12.373}, "sites": [["Ca", "2a", 0, 0, 0], ["Ca", "4i", 0, 0, 0.3394], ["Se", "4j", 0.5, 0, 0.1677], ["S", "2d", 0.5, 0, 0.5]], "relaxed_in": "r²SCAN+rVV10", "starting_structure": "a calculated one from the Alexandria database"}, "ground_state": {"method": "r²SCAN+rVV10", "program": "dft", "energy_above_hull_meV_per_atom": 8, "magnetic_order": "none"}, "notes_on_the_results": {"notes": ["Those differ slightly, which adds to the error of any difference between the runs, and can by itself fail a check.", "The field's first k-mesh was too coarse, so HSE06's response is from a finer one."]}, "run_times": {"this_property": ["HSE06 single point (6 atoms, 16 k-points): 9 s on 16 vCPUs (AMD EPYC).", "HSE06 DFPT permittivity and Born charges with their ground state (6 atoms, 16 k-points): 3.5 min on 16 vCPUs (AMD EPYC).", "HSE06 DFPT permittivity and Born charges with their ground state (6 atoms, 72 k-points, further k-points of its own for the field's response): 85 s on 16 vCPUs (AMD EPYC).", "Together these used 80 vCPU-minutes."]}}